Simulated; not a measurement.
{"formula": "Y2PdAu3Al4", "space_group": "P-4m2", "property": "Mössbauer parameters", "of": {"nucleus": "197Au"}, "method": {"name": "r²SCAN", "program": "dft", "known_error": "Those of linear gold(I) were 11 to 38% too small, and those of square-planar gold(III) up to 1.9 mm/s off, most of all where the measured one is near zero."}, "notes": ["Spin–orbit coupling is left out, which can move the gradients at and beside Au. In our tests it moved some heavy elements' by next to nothing, and Bi's in Bi₂Se₃ by over half.", "The line was fitted to shifts from −1.47 to +2.45 mm/s, so one outside that range may be further off."], "caution": "Some of these results are doubtful; see the notes after them.", "values": {"sites": {"Au1": {"isomer_shift_mm_per_s": null, "quadrupole_splitting_mm_per_s": -0.35, "Vzz_1e21_V_per_m2": -3.3, "asymmetry": 0, "Vzz_axis": "along c"}, "Au2": {"isomer_shift_mm_per_s": null, "quadrupole_splitting_mm_per_s": 0.79, "Vzz_1e21_V_per_m2": 7.45, "asymmetry": 0.11, "Vzz_axis": "along c (towards a neighbouring Al)"}}}, "structure": {"cell": {"a": 4.272, "c": 10.5}, "sites": [["Y", "2g", 0, 0.5, 0.2486], ["Pd", "1a", 0, 0, 0], ["Au", "1b", 0.5, 0.5, 0], ["Au", "2g", 0, 0.5, 0.6371], ["Al", "1c", 0.5, 0.5, 0.5], ["Al", "1d", 0, 0, 0.5], ["Al", "2g", 0, 0.5, 0.8729]], "relaxed_in": "r²SCAN", "starting_structure": "a calculated one from the Alexandria database"}, "ground_state": {"method": "r²SCAN", "program": "dft", "energy_above_hull_meV_per_atom": 16, "magnetic_order": "none"}, "notes_on_the_results": {"notes": ["The parameters are for atoms at rest. Velocities are for the γ ray of 77.3 keV. The splitting has the sign of eQVzz, for the ground level's tabulated quadrupole moment Q of +547 mb (Stone, IAEA, INDC(NDS)-0833, 2021). A site's number counts its element's sites in the structure's order.", "At Au1 the isomer shift comes out as +4.39 mm/s.", "At Au1, a coarser mesh of k-points changes the quadrupole splitting by 0.02 mm/s.", "At Au2 the isomer shift comes out as +5.61 mm/s.", "At Au2, a coarser mesh of k-points changes the quadrupole splitting by 0.05 mm/s.", "By Löwdin's projections in the DFT code, Au1's d orbitals hold 9.57 electrons, and dxy + dx²−y² − (dxz + dyz)/2 − dz² is 0.00, with z along the axis of Vzz; Au2's d orbitals hold 9.53 electrons, and dxy + dx²−y² − (dxz + dyz)/2 − dz² is 0.00, with z along the axis of Vzz. These counts move charge from anions to cations, so they compare only between sites with like neighbours, and to about 0.03 electron. A positive imbalance makes Vzz more positive, but uneven p orbitals, which aren't counted, often outweigh it.", "The isomer shift is against a source in Pt, from the density at the nucleus by a straight line that is fitted to the measured shifts of 12 sites. It misses those by nearly a fifth of their range, so the shift isn't given as a value."]}, "run_times": {"this_property": ["r²SCAN single point with electric field gradients (10 atoms, 2,000 k-points): 2.2 min on 4 vCPUs (Intel Xeon).", "r²SCAN single point with electric field gradients on a coarser k-mesh as a check (10 atoms, 968 k-points): 74 s on 4 vCPUs (Intel Xeon).", "r²SCAN single point (10 atoms, 432 k-points): 28 s on 4 vCPUs (AMD EPYC).", "Together these used 16 vCPU-minutes."]}}